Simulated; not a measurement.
{"formula": "Cu2O(AsO4)", "space_group": "Pnnm", "property": "magnetic moments under pressure", "method": {"name": "r²SCAN, from cells of slightly less and more volume with the shape and atoms relaxed, at 0 K", "program": "dft", "known_error": "In our tests of r²SCAN on three strongly magnetic metals, the net moment's fall with pressure was within 12% of the measured one in two of them, but three times too small in YFe₂, and in 29 crystals whose d ln m/d ln V was 1 or more, another meta-GGA found no magnetic order in half, and typically differed by a factor of two in the rest."}, "notes": ["The remaining notes are on the crystal's structure and ground state.", "Without a U, r²SCAN can turn an insulating oxide or halide with moments into a metal.", "r²SCAN can give a metal moments that are too large, or that the real one lacks, and can choose the wrong order."], "caution": "Some of these results are doubtful; see the notes after them.", "values": {"log_moment_slope_with_log_volume": 1.38, "hydrostatic_bulk_modulus_GPa": 73.3}, "structure": {"cell": {"a": 8.163, "b": 8.74, "c": 5.723}, "sites": [["Cu", "4e", 0, 0, 0.2465], ["Cu", "4g", 0.3507, 0.1106, 0], ["As", "4g", 0.2653, 0.7493, 0], ["O", "4g", 0.1277, 0.068, 0], ["O", "4g", 0.3652, 0.575, 0], ["O", "4g", 0.4086, 0.891, 0], ["O", "8h", 0.152, 0.7629, 0.2438]], "relaxed_in": "r²SCAN", "starting_structure": "a calculated one from the Materials Project"}, "ground_state": {"method": "r²SCAN", "program": "dft", "energy_above_hull_meV_per_atom": 43, "magnetic_order": "antiferromagnetic"}, "notes_on_the_results": {"notes": ["With 2% less and more volume (steps of 0.02 in ln V), and the shape and atoms relaxed, in the same magnetic order, the pressure changes by +1.50 and −1.43 GPa, which is a bulk modulus of 73.3 GPa. Each 1% of volume changes a by 0.43%, b by 0.47% and c by 0.10%.", "The integral of the spin density's size, which is 0.20 μB per atom, changes by −3.34% when squeezed and by +2.19% when stretched, so d ln m/d ln V is 1.38.", "Its elastic constants didn't settle whether the structure is mechanically stable, and these results are for it with its symmetry kept.", "The remaining notes are on the crystal's structure and ground state.", "Another structure of this formula, one from the Materials Project in space group P2_1/c, lies 5 meV per atom below the crystal."]}, "run_times": {"this_property": ["r²SCAN relaxation in a fixed cell, 8 runs (32 atoms, 250 k-points, spin-polarised): from 2.8 min (3 steps) to 7.4 min (6 steps) on 16 vCPUs (Intel Xeon), summing to 38 min."]}}